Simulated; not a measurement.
{"formula": "U3NiRu2Al3", "space_group": "P-62m", "property": "altermagnetism and spin splitting", "method": {"name": "r²SCAN", "program": "dft", "known_error": "Its classing of a given order agreed with a second analysis for all 137 antiferromagnets in our tests, so it is as sure as the calculated order and structure."}, "notes": ["These values belong to the calculated collinear order, which may well not be the real one, and another order would have others.", "The values leave out spin–orbit coupling.", "The remaining notes are on the crystal's structure and ground state.", "A partly filled 5f shell has several states in r²SCAN, and a calculation can end in one that is up to 0.1 eV per atom above the lowest, with another gap and another ranking of the magnetic orders. In our tests, r²SCAN's volumes for metals with moments on uranium ran from 4% too small to 7% too large.", "The moments on uranium are the spins alone, without the orbital moment, which opposes the spin and is usually as large or larger. The real moments on uranium, and their order, may be quite different, and in many such metals they vanish.", "DFT can miss strong correlation in the 5f bands of uranium, so the real states at the Fermi level may be quite different.", "r²SCAN can give a metal moments that are too large, or that the real one lacks, and can choose the wrong order."], "caution": "The crystal's structure or ground state is in some doubt; see the notes after the results.", "values": {"is_altermagnet": false, "largest_spin_moment_within_a_sphere_μB": 1.96}, "structure": {"cell": {"a": 6.878, "c": 3.985}, "sites": [["U", "3f", 0.4237, 0, 0], ["Ni", "1a", 0, 0, 0], ["Ru", "2d", "1/3", "2/3", 0.5], ["Al", "3g", 0.7706, 0, 0.5]], "relaxed_in": "r²SCAN", "starting_structure": "a calculated one from the Materials Project"}, "ground_state": {"method": "r²SCAN", "program": "dft", "energy_above_hull_meV_per_atom": 47, "magnetic_order": "antiferromagnetic"}, "notes_on_the_results": {"notes": ["In the calculated order, spins are opposed in 2/3 of the U–U pairs at 3.56 Å and in all at 3.98 Å. The real crystal's pattern can be another.", "It isn't an altermagnet, since a translation takes one spin's atoms to the other's, which makes the two spins' bands the same at every k-point. None of the orders that were searched is one.", "The remaining notes are on the crystal's structure and ground state.", "In its magnetic order, a distortion strains the crystal by up to 0.7% and shifts atoms by up to 0.06 Å, which is averaged out in the structure that is given."]}}